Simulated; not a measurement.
{"step": "Ru(acac)* + O* → Ru* + CH3C(O)2CHC(CH3)O*", "abbreviations": {"acac": "acetylacetonate, C5H7O2"}, "face": "Ru(10-15)", "about": "Part of a network of reactions for the thermal atomic layer deposition of Ru on itself. The slab was cut from the crystal at rev-vdW-DF2's lattice (a = 2.711, c = 4.276 Å), and is 7.2 Å thick, with its lowest 50% of atoms held. It has narrow (0001) terraces, between steps of both close-packed sorts. In rev-vdW-DF2's tests of this slab with Cl, CO and an adatom, a finer k-mesh than the energies' moved an energy of adsorption by up to 0.01 eV (0.6%), a wider cell (where the site was the same) by 0.01 eV (0.6%), and more held layers by 0.13 eV (7.0%), where the percentages are of those energies' mean size.", "method": "Plane-wave PAW DFT in our DFT code. rev-vdW-DF2 made the structures and vibrations, from starts that learned potentials proposed, and r²SCAN+rVV10, optB88-vdW and RPBE are single points on those structures. optB88-vdW is close kin to rev-vdW-DF2, so their agreement shows little, and RPBE has no dispersion, so it binds large fragments too weakly. A star marks what is adsorbed. Each fragment is alone in its cell on a clean face, where a film that grows is crowded and rough. Energies are electronic, with no zero-point energy unless they say so. The slab is Ru80, with its lowest 40 atoms held, in a cell of 1.35 nm² by 25 Å, with a dipole correction. Its k-mesh is 2×2 shifted for structures and 3×3 for energies, which are extrapolated from a Gaussian smearing of 0.2 eV. Each energy had a search for lower electronic states. rev-vdW-DF2's also tested for a magnet, and the other methods have spin only where it found one. Wavenumbers are with the slab held still, so by the reduced mass the stretch of a bond to one of its atoms is too low, by up to about half where that atom is much the lighter. Reactants and products are each at their lowest found, and apart, from runs that aren't among those timed here. Atoms count as bonded within 1.22 times the sum of their covalent radii plus 0.1 Å, and hollows of different stacking aren't told apart.", "search": "The learned potential PET-MAD began 64 scans, and refined the lowest, which it also tried at 24 other places. Another learned potential climbed from 32 copies of the lowest tops. DFT tried 2 of the lowest paths, and a lower one may exist. Moves between sites and conformers are taken to be faster than the step. One calculator jumped between all these structures, which is the likely cause of any warning on its trajectory's energy.", "known_errors": ["Against 15 barriers of small molecules on Ru, Rh, Ir and NiAl, derived from measurements (three are those of functionals that match molecular beams, one of them RPBE), the mean absolute error was 0.41 eV (46% of the mean size) in rev-vdW-DF2, 0.50 (55%) in r²SCAN+rVV10, 0.35 (39%) in optB88-vdW and 0.16 (18%) in RPBE. On average rev-vdW-DF2 put the 7 from the gas 0.56 eV (77%) too low, the 5 splittings on the surface 0.29 eV (31%) too low and the 3 recombinations 0.28 eV (22%) too high. In rev-vdW-DF2, 29 differences between them of over 0.2 eV (0.87 on average) were 58% off, and 86% had the right sign. So rev-vdW-DF2 missed our pass mark (0.2 eV and 25%, with differences under 50% off and 85% right in sign). RPBE met it. Trends between faces are barely tested. No measured case had a halogen, a precursor or a large ligand, or was on Mo or a silicide.", "In all 26 whole reactions that were checked against tabulated enthalpies (of metal halides, carbonyls and RuO₄), all four methods put the way from the gaseous precursor to the film too far uphill, by a mean 1.6 to 1.9 eV a molecule (47% to 57% of the mean size). Their spread doesn't show this error, and how it's shared among the steps is unknown.", "A random 162 steps were searched again on PET-MAD alone, about three times as hard and from another seed. In rev-vdW-DF2 its top was over 0.1 eV lower (about 14% of a typical barrier) in 24, and that much higher in 11. Only 10 of the lower ones were converged saddles that lead to the products, and those were at most 0.5 eV lower.", "As a test of the program alone, VASP made r²SCAN+rVV10 single points on the same structures for 1099 steps of smaller fragments without spin. Its barriers differed from our DFT code's by a mean 0.004 eV (0.6% of their mean size), and by at most 0.03."], "outcome": "The top is a saddle that was converged on DFT's forces, with a negative curvature along its mode. DFT relaxations from its two sides gave the structures before and after it. Those could stop at 0.05 eV/Å, so either may be a shelf and no true minimum.", "top_above_the_reactants_eV": {"r²SCAN+rVV10": 2.77, "optB88-vdW": 2.36, "RPBE": 2.36}, "reaction_energy_eV": {"rev-vdW-DF2": 0.81, "r²SCAN+rVV10": 0.76, "optB88-vdW": 0.88, "RPBE": 1.33, "range": "0.57 eV, 60% of their mean size (0.12 eV without RPBE)", "signs": "agree"}, "rates": {"about": "By transition-state theory, at kT/h over the highest in free energy of the top and the two sides, with no tunnelling, diffusion or count of equivalent paths. Where two fragments meet, a constant is per site, and is to be multiplied by both coverages. The adsorbate's atoms vibrate harmonically on a rigid slab, with imaginary modes and those under 50 cm⁻¹ raised to that, which understates the entropy of what is loosely bound.", "°C": [200, 300, 400], "forward": {"rev-vdW-DF2_zero_point_change_to_the_top_eV": 0.0, "rev-vdW-DF2_prefactor_over_the_top_at_300_°C_per_s": "1.2e+13", "log10_rate_constant_per_s": {"rev-vdW-DF2": [-13.3, -8.7, -5.5], "r²SCAN+rVV10": [-16.4, -11.3, -7.6], "optB88-vdW": [-12.1, -7.7, -4.6], "RPBE": [-12.1, -7.7, -4.6], "range": [4.3, 3.6, 3.0], "range_without_RPBE": [4.3, 3.6, 3.0]}}, "backward": {"rev-vdW-DF2_zero_point_change_to_the_top_eV": -0.04, "rev-vdW-DF2_prefactor_over_the_top_at_300_°C_per_s": "2.2e+14", "log10_rate_constant_per_s": {"rev-vdW-DF2": [-3.1, 0.0, 2.2], "r²SCAN+rVV10": [-6.7, -2.9, -0.3], "optB88-vdW": [-1.1, 1.7, 3.7], "RPBE": [3.7, 5.6, 7.0], "range": [10.4, 8.5, 7.3], "range_without_RPBE": [5.6, 4.6, 4.0]}}}, "in_rev-vdW-DF2": {"apart": {"Ru(acac)*": "Ru to 5 Ru; O to 1 Ru (×2); C to 1 Ru (×2)", "O*": "O to 2 Ru", "Ru*": "Ru to 5 Ru", "CH3C(O)2CHC(CH3)O*": "O to 2 Ru (×3); C to 1 Ru"}, "along_the_path": {"before": {"eV_against_the_top_on_the_structures_mesh": -1.16, "parting_Ru1–C10_Å": 2.2, "forming_C6–O16_Å": 3.8, "bonded": "Ru to 5 Ru; O to 2 Ru (×2); O to 1 Ru"}, "top": {"eV_against_the_top_on_the_structures_mesh": 0.0, "parting_Ru1–C10_Å": 4.04, "forming_C6–O16_Å": 1.91, "bonded": "Ru to 5 Ru; O to 1 Ru; O to 2 Ru (×2)"}, "after": {"eV_against_the_top_on_the_structures_mesh": -0.31, "parting_Ru1–C10_Å": 3.78, "forming_C6–O16_Å": 1.45, "bonded": "Ru to 5 Ru; O to 1 Ru; O to 2 Ru (×2)"}}, "at_the_top": {"bonds_to_the_slab_Å": {"Ru1–Ru(s)": [2.56, 2.56, 2.62, 2.63], "O7–Ru(s)": [2.11], "O15–Ru(s)": [2.1, 2.12], "O16–Ru(s)": [1.92, 2.06]}, "own_bonds_Å": {"C2–C6": 1.5, "C6–O7": 1.32, "C6–C8": 1.47, "C8–C10": 1.36, "C10–C11": 1.5, "C10–O15": 1.34}, "bader_charge_e": -1.51, "bader_charges_e": {"Ru1": -0.07, "C2": 0.03, "C6": 0.81, "O7": -1.1, "C8": -0.02, "C10": 0.57, "C11": 0.03, "O15": -1.1, "O16": -0.83}, "work_function_eV": {"clean": 4.87, "with_it": 4.36}, "d_band_centre_of_the_bonded_atoms_when_clean_eV": -1.44, "largest_move_of_a_slab_atom_Å": 0.16, "wavenumbers_cm-1": "359i 56 68 73 89 95 134 173 180 199 199 202 205 269 321 356 370 443 446 514 539 607 621 730 868 903 974 990 1007 1019 1129 1194 1274 1323 1341 1356 1411 1415 1419 1429 1567 2929 2935 2990 2995 3035 3044 3080", "structure_Å": "Ru1 0.00 0.00 0.70; C2 -0.97 -5.12 2.79; H3 -0.05 -4.85 3.33; H4 -1.69 -5.54 3.50; H5 -0.72 -5.86 2.02; C6 -1.52 -3.87 2.15; O7 -0.91 -3.45 1.06; C8 -2.07 -2.85 3.05; H9 -1.75 -2.91 4.09; C10 -2.96 -1.86 2.73; C11 -3.39 -0.81 3.71; H12 -2.90 -0.93 4.68; H13 -4.48 -0.85 3.84; H14 -3.15 0.19 3.30; O15 -3.58 -1.77 1.55; O16 -3.12 -4.59 1.38; Ru(s) 0.70 0.01 -1.67; Ru(s) -1.71 1.17 -0.81; Ru(s) -1.36 -1.60 -0.86; Ru(s) 1.95 1.51 0.01; Ru(s) 2.25 -1.19 0.02; Ru(s) -1.09 -4.23 -0.89; Ru(s) -3.66 -0.48 -0.10; Ru(s) -3.48 -3.16 -0.05; Ru(s) -3.08 -5.84 -0.08"}}, "run_times": ["a search for a fragment's poses with the learned potential PET-MAD (95 atoms): 835 s on 16 vCPUs (AMD EPYC).", "a search for a step's saddles with the learned potential PET-MAD (96 atoms): 4,131 s on 16 vCPUs (Intel Xeon).", "rev-vdW-DF2 search for a saddle and its ends in our DFT code, with the learned potential PET-MAD choosing the steps, 2 runs (96 atoms): 1,674 to 2,648 s each on 16 vCPUs (AMD EPYC, Intel Xeon).", "rev-vdW-DF2 relaxation of a slab in our DFT code (80 atoms): 45 s on 16 vCPUs (AMD EPYC).", "rev-vdW-DF2 single point on a slab in our DFT code, with a search for lower electronic states, 3 runs (80 to 96 atoms): 31 to 618 s each on 16 vCPUs (AMD EPYC).", "r²SCAN+rVV10 single point on a slab in our DFT code, with a search for lower electronic states, 2 runs (80 to 96 atoms): 170 to 260 s each on 16 vCPUs (AMD EPYC).", "optB88-vdW single point on a slab in our DFT code, with a search for lower electronic states, 2 runs (80 to 96 atoms): 45 to 100 s each on 16 vCPUs (AMD EPYC).", "RPBE single point on a slab in our DFT code, with a search for lower electronic states, 2 runs (80 to 96 atoms): 39 to 95 s each on 16 vCPUs (AMD EPYC).", "searches for saddles and their ends with a learned potential, and not DFT (96 atoms): 39 s on one shared H100.", "rev-vdW-DF2 force constants of an adsorbate by finite differences in our DFT code, 3 runs (96 atoms): 1,136 to 2,870 s each on 16 vCPUs (AMD EPYC, Intel Xeon)."]}